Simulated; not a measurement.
{"formula": "CsInNpCl6", "space_group": "P312", "property": "relaxed structure and formation energy", "method": {"name": "r²SCAN+U (U = 1 eV on Np)", "program": "dft", "known_error": "On 18 oxides and halides of Np and Pu in our tests, each left out of the fit of its elements' energies, it missed measured formation enthalpies by 0.04 eV per atom on average, but, partly against estimated enthalpies, it put some halides 0.05 to 0.27 too low."}, "notes": ["A learned potential took the relaxation's first steps, and DFT finished it. No distortion of lower symmetry was looked for, except any that an order of spins or orbitals brings, so the crystal may be unstable against one.", "The values with spin–orbit coupling rest on a further run, with no atom moved and the spins started along c. All the others leave it out.", "The hull is built from a list of measured and predicted phases of these elements, in the same method. Most of those were relaxed by a learned potential and then loosely by DFT, which in a few left the potential's cell as it was.", "The energies of the metals with a U, and of O₂, F₂ and Cl₂, each have a shift that is fitted to measured formation enthalpies.", "In our tests on halides, partly against estimated enthalpies, the method favoured trivalent Np too much, by up to 0.25 eV per atom, which bears on the energy above the hull.", "The formation energy is relative to bcc Cs, tetragonal In, Np's fitted energy and Cl₂'s fitted energy.", "Our list of phases has no other structure of this formula, so none was compared.", "The moments on neptunium are the spins alone, without the orbital moment, which opposes the spin and is usually as large or larger. The real moments on neptunium, and their order, may be quite different, or they may vanish.", "Neptunium has no stable isotope, so this crystal is radioactive.", "The formation energy isn't corrected for spin–orbit coupling.", "In our tests on NpO₂ and PuO₂, the gap in r²SCAN+U was 0.9 to 1.4 eV too narrow (against the measured gaps in McCleskey et al., J. Appl. Phys. 113, 013515, 2013).", "r²SCAN+U can choose the wrong magnetic order, or give one to a crystal that really has none."], "caution": "Some of these results are doubtful; see the notes after them.", "values": {"formation_energy_eV_per_atom": -1.923, "energy_above_hull_meV_per_atom": 131, "band_gap_eV": 1.58, "gap_is_direct": false, "least_direct_gap_eV": 1.6, "density_g_per_cm3": 3.2, "volume_Å3_per_atom": 40.25, "magnetic_order": "ferromagnetic", "kind_of_order_is_decided_in_this_method": false, "net_moment_μB_per_formula_unit": 3.0, "band_gap_with_spin_orbit_eV": 1.51, "dimensions_of_bonding": 3, "is_polar": false, "nearest_neighbours_Å": {"Np–Cl": 2.62, "In–Cl": 3.14, "Cs–Cl": 3.51}, "neighbours": {"Cs": "6 Cl at 3.51 Å [CsCl₆ octahedron, angles 81 to 96°]", "In": "6 Cl at 3.14 Å", "Np": "6 Cl at 2.62 Å [NpCl₆ octahedron]", "Cl": "1 Np at 2.62 Å, 1 In at 3.14 Å and 1 Cs at 3.51 Å"}, "lowest_mixture_of_other_formulas": [{"formula": "Cs3In2Cl9", "space_group": "R-3c", "share_of_atoms": 0.518, "formation_energy_eV_per_atom": -1.852, "structure_is_from": "the Materials Project"}, {"formula": "NpCl3", "space_group": "P6_3/m", "share_of_atoms": 0.444, "formation_energy_eV_per_atom": -2.461, "structure_is_from": "the Materials Project"}, {"formula": "In", "share_of_atoms": 0.037}], "energy_above_that_mixture_meV_per_atom": 131}, "structure": {"cell": {"a": 7.794, "c": 6.885}, "sites": [["Cs", "1a", 0, 0, 0], ["In", "1d", "1/3", "2/3", 0.5], ["Np", "1f", "2/3", "1/3", 0.5], ["Cl", "6l", 0.397, 0.0495, 0.7162]], "relaxed_in": "r²SCAN+U (U = 1 eV on Np)", "before_relaxation": {"source": "a calculated one from the Alexandria database", "space_group": "P312", "cell": {"a": 7.824, "c": 7.036}, "sites": [["Cs", "1a", 0, 0, 0], ["In", "1d", "1/3", "2/3", 0.5], ["Np", "1f", "2/3", "1/3", 0.5], ["Cl", "6l", 0.3982, 0.05, 0.712]]}}, "notes_on_the_results": {"notes": ["The lowest orders that were compared lie within 1 meV per magnetic atom of each other, so in this method the crystal would order only below about 10 K, if at all, unless other pairs of spins couple more strongly.", "Through its 6 Cl, In shares edges with 3 Np. Through its 6 Cl, Np shares edges with 3 In. That count leaves out Cs.", "The magnetic order is undecided, since the lowest states are too close to rank with confidence.", "The gap depends on the order: in r²SCAN+U and on the same k-points, another state, with opposed spins and no net moment, has a gap that is 0.08 eV wider.", "Occupations of the f shells' natural orbitals, out of 1 for each spin, with U = 1 eV on Np: Np, majority 1.00 × 3, 0.15 × 2, 0.14, 0.00 and minority 0.10, 0.09 × 2, 0.03 × 3, 0.00. These 5f orbitals are found without spin–orbit coupling, which would mix them, so the real states are combinations of them.", "The electrons with a U may settle in several states, and this is the lowest that a search found in this cell.", "The band gap is indirect, from A to a point near k = (0.32, 0.32, 0.05). Both edges of the gap belong to the majority spin. The least direct gap within one spin lies at A. Here k is in the reciprocal axes of the conventional cell."]}, "run_times": {"relaxation_and_ground_state": ["The learned potential PET-OMat, first guess at the structure, which DFT may not use (9 atoms): 8 s on 4 vCPUs (AMD EPYC).", "r²SCAN+U single point, 12 runs: from 18 s (9 atoms, 3×3×3 k-mesh, light settings) to 7.8 min (9 atoms, 36 k-points, spin-polarised) on 4 vCPUs (Intel Xeon), summing to 19 min.", "r²SCAN+U search for the lowest filling of the orbitals, 2 runs (9 atoms, spin-polarised, light settings): 20 s (12 k-points) and 92 s (2×2×2 k-mesh) on 4 vCPUs (Intel Xeon).", "r²SCAN+U relaxation (9 atoms, 36 k-points, spin-polarised, 9 steps): 6.7 min on 4 vCPUs (Intel Xeon).", "r²SCAN+U relaxation, 3 runs (spin-polarised, 2 steps): from 48 s (9 atoms, 150 k-points) to 3.0 min (18 atoms, 96 k-points) on 16 vCPUs (Intel Xeon), summing to 4.8 min.", "r²SCAN+U single point with band energies, 2 runs (9 atoms, 192 k-points, spin-polarised): 38 s (bands at 15 k-points) and 50 s (bands at 41 k-points) on 16 vCPUs (Intel Xeon).", "r²SCAN+U single point with band energies (9 atoms, 3×3×3 k-mesh, bands at 18 k-points, spin-polarised): 56 s on 4 vCPUs (Intel Xeon).", "r²SCAN+U+SOC single point with band energies (9 atoms, 3×3×3 k-mesh, bands at 18 k-points): 99 s on 16 vCPUs (Intel Xeon).", "Together these used 4.0 vCPU-hours."]}}